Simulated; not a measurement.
{"property": "core-level binding energies and their shifts (XPS)", "surface": "hydroxylated monoclinic HfO₂(-111), with 2.3 terminal OH and 2.3 bridging OH per nm²", "species": "What this step leaves on the surface.", "step": "Co-reactant's ligand exchange, on hydroxylated monoclinic HfO₂(-111), with 2.3 terminal OH and 2.3 bridging OH per nm²: first HfI₄ binds at O–H and loses I as HI; and in this step H₂O replaces the grafted group's I with OH, releasing HI", "equation": "O–HfI₃* + H₂O → O–HfI₂(OH)* + HI", "notation": "A star marks what is bound to the surface. The atoms before a grafted atom count the surface's hydrogens that its ligands have taken, and it may be bonded to more.", "molecules": ["HfI₄, hafnium tetraiodide", "H₂O, water", "HI, hydrogen iodide"], "structure_from": "r²SCAN+rVV10 in our DFT code relaxed it, after a search with a learned potential. In that functional the step's energy is +0.03 eV, where a negative one is downhill. That doesn't show that the step occurs, and the product may have lower forms.", "series": ["Core levels after a step on several surfaces: first HfI₄ binds at X–H and loses I as HI; and in this step H₂O replaces the grafted group's I with OH, releasing HI, changing the surface", "Core levels after a step on hydroxylated monoclinic HfO₂(-111), with 2.3 terminal OH and 2.3 bridging OH per nm²: first HfL₄ binds at O–H and loses L as HL; and in this step H₂O replaces the grafted group's L with OH, releasing HL, changing the ligand L"], "slab": "The slab was cut from the bulk crystal, with 3 trilayers, of which the lowest is held. Water was split on it, at places that were sought with the learned potential PET-MAD and ranked in r²SCAN+rVV10. Its back has the same ending, which is held too. Here its cell has 79 O, 37 Hf, 12 H and 2 I in all, on 1.31 nm², which makes 0.76 of the added species per nm². A terminal OH can lean over to bridge two Hf at almost no change of energy, so an adsorbate can move it. On the like face of ZrO₂ every OH is bridging.", "definition": "A binding energy is the energy that takes one electron out of that atom's core shell, with the other electrons relaxed and the nuclei held, as in the main line of an X-ray photoelectron spectrum (XPS). It counts from the clean face's vacuum level, with the substrate's own lines held where they are on the clean face, as spectra are aligned in practice. A measured spectrum counts from the sample's Fermi level, and so lies several eV lower, so it's the distances between the lines here, the substrate's included, that compare with one. A shift is this line less the other, so that a positive one is a higher binding energy. Its initial-state part is the change in the depth of the shell's Kohn–Sham level without a hole, and its final-state part is the rest, which is negative where the hole is better screened. Satellites, multiplets and vibrations are left out.", "method": "Plane-wave PAW DFT in VASP 6.6.1, in r²SCAN, HSE06 and PBEsol, all on that one structure, with a cutoff of 450 eV, real-space projectors, Gaussian smearing of 0.05 eV, the Γ point, and the Coulomb kernel cut off across the vacuum. The PAW files are O, Hf_sv_GW, H and I. Each energy is the difference of two self-consistent total energies, with and without the hole (ΔSCF). The hole is spherical and has no spin, and the rest of the core is frozen. The runs have no spin. The electron leaves the slab. Our own classical correction turns the thin slab, with a hole in every cell, into a thick solid with one hole. It treats the hole as a charge in a layered dielectric (after Komsa and Pasquarello, Phys. Rev. Lett. 110, 095505, 2013), whose permittivity is the slab's own answer to a field in r²SCAN. With a hole the bands' fillings are held, with few or no empty bands, so VASP's warnings of too few bands and of their order are expected. The energy is minimised until a step gains under 3 meV, or for at most 16 steps (twice, if those still gain over 30), in PBEsol from the ground state's orbitals, and then in each other functional from the last one's. That aims at the state which grows out of the ground state, though where the hole pulls an empty level down, electrons can drift into it. Charges are Bader's, from critic2, and count the hole's own. They're only a rough guide to a shift, since a hole makes its atom's basin swell, and the border between two atoms of one element moves easily. So a species' gain of Bader electrons overstates what the hole draws from the slab, most of all where its atom is bonded to the surface. A bond here is a distance within about 0.4 Å of the sum of two covalent radii.", "scale": "The calculation gives only differences, so each functional is made to match one measured line of each element, which no shift depends on: Hf 4f7/2 at 14.2 eV from the Fermi level in hafnium (as given by the X-Ray Data Booklet), with HSE06 made to match r²SCAN on HfCl4 gas instead; I 3d5/2 at 627.56 eV in HI gas (as given by Beach, 1985); O 1s at 539.9 eV in H2O gas (as given by Ozaki et al., 2016). ", "known_errors": "Our lab check was on OH, water and small molecules on oxides, half of them on TiO₂. r²SCAN missed 14 measured shifts between two lines of one element in one sample by 0.30 eV on average, or 11% of their mean size (HSE06 by 0.31 eV and PBEsol by 0.29 eV), and by 1.1 at most, and had the right sign in 14 of the 14 of 0.2 eV or more. It missed 4 distances between lines of unlike elements by 0.34 eV on average, or 0.16% (HSE06 by 0.26 eV and PBEsol by 0.53 eV), and by 0.5 at most. That met our own marks. It had no case like this one, with such a species on this sort of substrate, so these values' errors may be larger. A transition metal's own line in a compound is less sure: r²SCAN missed 6 measured shifts of Ti, Cr, Fe and Co between gases by 0.45 eV on average, or 18% (HSE06 by 0.30 eV). The scale of Hf is set in a metallic crystal, and carries over to other materials less well. On such scales r²SCAN's binding energies of gases were off from measurements by -0.1 to +0.1 eV for Sn, -1.2 to -0.3 eV for Ti, -1.1 to -0.3 eV for Cr, +0.3 to +0.4 eV for Fe and +0.2 to +0.9 eV for Co (at most 0.3%), and no other element was tested. A distance between such a line and another element's has that error too, and shifts between like compounds should be surer. On the molecules by which we chose the PAW files, r²SCAN's shifts differed on average from those of all-electron PySCF, whose whole core relaxes, by 0.04 eV for Hf (2%; 3 molecules; 0.25 eV in the final-state part alone), 0.05 eV for I (1%; 3 molecules; 0.32 eV in the final-state part alone) and 0.03 eV for O (2%; 8 molecules; 0.05 eV in the final-state part alone). In tests on a few insulators and semiconductors, a line moved by 0.03 eV on average and 0.16 at most with the holes twice as far apart, at the same coverage (21 holes, in PBEsol); by 0.03 eV on average and 0.10 at most with a thicker slab (9 holes, in PBEsol); by 0.01 eV on average and 0.08 at most with a finer k-mesh (15 holes, in PBEsol); by 0.03 eV on average and 0.13 at most with a cutoff of 600 eV and exact projectors (9 holes, in r²SCAN). Between our thin slabs of one compound, the distance of the substrate's own lines from each other varies by up to about 0.4 eV (0.7 in SrTiO₃). No shift of a surface species from a free molecule was checked against measurements, and such a one also has the error of the face's vacuum level. The lines are for this coverage, and include the field of the species in the other cells. In three PBEsol tests outside metals, a quarter of the coverage moved a line by 0.14 to 0.37 eV, or 14 to 27% of the species' change to the vacuum level. A line also depends on its structure: bonds 0.02 Å shorter moved one molecule's Hf 4f by 0.22 eV.", "not_calculated": "The lines of 2 further sorts of atom in or beside the species.", "substrate": {"about": "Its own lines are of a hole on one atom near the clean slab's middle, which is only 5 Å under its outermost atoms, moved by their initial-state shifts to the mean of that element's atoms there.", "binding_energy_eV": {"Hf 4f7/2": {"r²SCAN": 21.33, "HSE06": 21.31, "PBEsol": 20.97}, "O 1s": {"r²SCAN": 535.2, "HSE06": 535.2, "PBEsol": 535.35}}, "standard_deviation_of_those_atoms'_levels_in_r²SCAN_eV": {"Hf": 0.05, "O": 0.21}, "electronic_permittivity_in_the_slab's_middle_in_r²SCAN": 4.5, "change_of_the_vacuum_level_from_the_clean_face's_in_r²SCAN_eV": 0.7}, "lines": [{"line": "Hf 4f7/2", "atom": "Hf1", "which_is": "Hf in HHfI2O, bonded to O and 2 I, and to 3 O of the surface", "atoms_like_it_with_itself": 1, "bond_lengths_ang": {"O": [2.13], "I": [2.75, 3.07], "surface O": [2.01, 2.09, 2.13]}, "height_over_the_clean_face's_outermost_heavy_atom_ang": 0.5, "binding_energy_eV": {"r²SCAN": 21.86, "HSE06": 21.9, "PBEsol": 21.48}, "shifts": [{"from": "the substrate's own line", "eV": {"r²SCAN": 0.54, "HSE06": 0.59, "PBEsol": 0.51}, "initial-state_part_in_r²SCAN_eV": 0.63, "final-state_part_in_r²SCAN_eV": -0.09}, {"from": "free HfI4's Hf bonded to 4 I", "eV": {"r²SCAN": -1.43, "HSE06": -1.44, "PBEsol": -1.48}, "initial-state_part_in_r²SCAN_eV": -0.95, "final-state_part_in_r²SCAN_eV": -0.48}], "in_r²SCAN": {"bader_charge_without_and_with_the_hole_e": [2.45, 2.43], "species'_gain_of_bader_electrons_with_the_hole": 0.48, "correction_for_the_hole's_images_already_included_eV": 2.69}}, {"line": "I 3d5/2", "atom": "I2", "which_is": "I in HHfI2O, bonded to Hf, and to Hf of the surface", "atoms_like_it_with_itself": 1, "bond_lengths_ang": {"Hf": [3.07], "surface Hf": [3.11]}, "hydrogen_bonds": ["accepted from O, 2.93 Å from the H"], "height_over_the_clean_face's_outermost_heavy_atom_ang": 1.4, "binding_energy_eV": {"r²SCAN": 624.26, "HSE06": 624.3, "PBEsol": 624.32}, "shifts": [{"from": "free HfI4's I bonded to Hf", "eV": {"r²SCAN": -2.04, "HSE06": -2.04, "PBEsol": -2.0}, "initial-state_part_in_r²SCAN_eV": -1.05, "final-state_part_in_r²SCAN_eV": -0.99}], "in_r²SCAN": {"bader_charge_without_and_with_the_hole_e": [-0.61, 0.07], "species'_gain_of_bader_electrons_with_the_hole": 0.23, "correction_for_the_hole's_images_already_included_eV": 2.69}}, {"line": "O 1s", "atom": "O3", "which_is": "O in HHfI2O, bonded to H and Hf, and to Hf of the surface", "atoms_like_it_with_itself": 1, "bond_lengths_ang": {"H": [0.97], "Hf": [2.13], "surface Hf": [2.23]}, "height_over_the_clean_face's_outermost_heavy_atom_ang": 0.1, "binding_energy_eV": {"r²SCAN": 536.92, "HSE06": 536.92, "PBEsol": 536.9}, "shifts": [{"from": "the substrate's own line", "eV": {"r²SCAN": 1.71, "HSE06": 1.73, "PBEsol": 1.55}, "initial-state_part_in_r²SCAN_eV": 0.79, "final-state_part_in_r²SCAN_eV": 0.92}, {"from": "free H2O's O bonded to 2 H", "eV": {"r²SCAN": -2.98, "HSE06": -2.98, "PBEsol": -3.0}, "initial-state_part_in_r²SCAN_eV": 0.42, "final-state_part_in_r²SCAN_eV": -3.4}], "in_r²SCAN": {"bader_charge_without_and_with_the_hole_e": [-1.28, -0.82], "species'_gain_of_bader_electrons_with_the_hole": 0.22, "correction_for_the_hole's_images_already_included_eV": 2.6}}, {"line": "I 3d5/2", "atom": "I4", "which_is": "I in HHfI2O, bonded to Hf", "atoms_like_it_with_itself": 1, "bond_lengths_ang": {"Hf": [2.75]}, "height_over_the_clean_face's_outermost_heavy_atom_ang": 3.0, "binding_energy_eV": {"r²SCAN": 624.36, "HSE06": 624.41, "PBEsol": 624.41}, "shifts": [{"from": "free HfI4's I bonded to Hf", "eV": {"r²SCAN": -1.93, "HSE06": -1.93, "PBEsol": -1.91}, "initial-state_part_in_r²SCAN_eV": -1.21, "final-state_part_in_r²SCAN_eV": -0.72}], "in_r²SCAN": {"bader_charge_without_and_with_the_hole_e": [-0.59, 0.13], "species'_gain_of_bader_electrons_with_the_hole": 0.23, "correction_for_the_hole's_images_already_included_eV": 2.91}}, {"line": "O 1s", "atom": "O5", "which_is": "surface O bonded to H and Hf, and to Hf of the species", "atoms_like_it_with_itself": 1, "bond_lengths_ang": {"H": [0.96], "Hf": [2.23], "species Hf": [2.09]}, "height_over_the_clean_face's_outermost_heavy_atom_ang": 0.3, "binding_energy_eV": {"r²SCAN": 536.75, "HSE06": 536.76, "PBEsol": 536.76}, "shifts": [{"from": "the substrate's own line", "eV": {"r²SCAN": 1.55, "HSE06": 1.56, "PBEsol": 1.41}, "initial-state_part_in_r²SCAN_eV": 0.57, "final-state_part_in_r²SCAN_eV": 0.98}], "in_r²SCAN": {"bader_charge_without_and_with_the_hole_e": [-1.3, -0.82], "correction_for_the_hole's_images_already_included_eV": 2.6}}, {"line": "Hf 4f7/2", "atom": "Hf6", "which_is": "surface Hf bonded to 6 O, and to O of the species", "atoms_like_it_with_itself": 1, "bond_lengths_ang": {"O": [2.07, 2.1, 2.12, 2.12, 2.18, 2.21], "species O": [2.23]}, "height_over_the_clean_face's_outermost_heavy_atom_ang": -2.0, "binding_energy_eV": {"r²SCAN": 21.42, "HSE06": 21.41, "PBEsol": 21.04}, "shifts": [{"from": "the substrate's own line", "eV": {"r²SCAN": 0.09, "HSE06": 0.1, "PBEsol": 0.07}, "initial-state_part_in_r²SCAN_eV": 0.04, "final-state_part_in_r²SCAN_eV": 0.05}], "in_r²SCAN": {"bader_charge_without_and_with_the_hole_e": [2.65, 2.79], "correction_for_the_hole's_images_already_included_eV": 2.39}}, {"line": "Hf 4f7/2", "atom": "Hf7", "which_is": "surface Hf bonded to 6 O, and to I of the species", "atoms_like_it_with_itself": 1, "bond_lengths_ang": {"O": [2.05, 2.05, 2.14, 2.15, 2.15, 2.37], "species I": [3.11]}, "height_over_the_clean_face's_outermost_heavy_atom_ang": -1.5, "binding_energy_eV": {"r²SCAN": 21.6, "HSE06": 21.61, "PBEsol": 21.21}, "shifts": [{"from": "the substrate's own line", "eV": {"r²SCAN": 0.27, "HSE06": 0.31, "PBEsol": 0.24}, "initial-state_part_in_r²SCAN_eV": 0.32, "final-state_part_in_r²SCAN_eV": -0.05}], "in_r²SCAN": {"bader_charge_without_and_with_the_hole_e": [2.63, 2.7], "correction_for_the_hole's_images_already_included_eV": 2.46}}, {"line": "O 1s", "atom": "O8", "which_is": "surface O bonded to 3 Hf, and to Hf of the species", "atoms_like_it_with_itself": 1, "bond_lengths_ang": {"Hf": [2.06, 2.22, 2.37], "species Hf": [2.13]}, "height_over_the_clean_face's_outermost_heavy_atom_ang": -1.1, "binding_energy_eV": {"r²SCAN": 535.49, "HSE06": 535.52, "PBEsol": 535.64}, "shifts": [{"from": "the substrate's own line", "eV": {"r²SCAN": 0.29, "HSE06": 0.33, "PBEsol": 0.29}, "initial-state_part_in_r²SCAN_eV": 0.29, "final-state_part_in_r²SCAN_eV": 0.0}], "in_r²SCAN": {"bader_charge_without_and_with_the_hole_e": [-1.33, -0.83], "correction_for_the_hole's_images_already_included_eV": 2.5}}], "agreement_of_the_functionals": {"shifts_whose_sign_they_agree_on": 9, "shifts_whose_sign_they_disagree_on": 0, "other_shifts_within_0.1_eV_of_zero_in_one_or_more": 1, "their_mean_span": "0.07 eV, or 5% of the shifts' mean size"}, "clean_face's_top_atoms'_binding_energies_in_r²SCAN_eV": ["O bonded to H and Hf, 0.0 Å deep: 535.96", "Hf bonded to 7 O, 1.9 Å deep: 21.28", "Hf bonded to 7 O, 2.2 Å deep: 21.59", "O bonded to H and 2 Hf, 0.6 Å deep: 536.22", "O bonded to 3 Hf, 1.3 Å deep: 534.75", "O bonded to 3 Hf, 1.2 Å deep: 535.15", "Hf bonded to 6 O, 1.9 Å deep: 21.52", "O bonded to 4 Hf, 2.8 Å deep: 535.51", "O bonded to 3 Hf, 2.0 Å deep: 534.75", "O bonded to 3 Hf, 1.7 Å deep: 535.11", "O bonded to 3 Hf, 3.2 Å deep: 535.19"], "structure": {"about": "In Å, with z along the outward normal. The atoms with lines are numbered, and the rest of the species and the slab's nearest atoms follow.", "cell_ang": [[11.87, 0.0, 0.0], [-4.945, 11.033, 0.0], [0.0, 0.0, 24.0]], "atoms": ["Hf1 0.00 0.00 0.00", "I2 1.11 -2.72 0.89", "O3 -0.25 2.07 -0.41", "I4 -1.08 0.30 2.51", "O5 2.00 0.60 -0.16", "Hf6 -0.18 2.82 -2.51", "Hf7 2.12 -3.03 -2.04", "O8 0.87 -1.05 -1.64", "H -1.11 2.31 -0.04", "H 2.21 1.49 0.13", "O -1.64 -0.20 -1.14", "O 3.12 -3.93 -3.59", "O 3.33 -1.39 -2.32", "Hf -0.79 -1.16 -2.85", "O -2.16 2.25 -2.32", "O 0.23 0.87 -3.16", "O -1.26 4.62 -2.19", "O 1.85 2.53 -1.96", "O 0.39 -2.94 -3.29", "O 1.21 -4.98 -1.87", "O 3.88 -3.83 -1.11", "O 1.00 4.46 -3.35", "O -0.57 2.84 -4.69", "Hf 2.32 0.47 -2.36", "H 4.37 -3.23 -0.53", "H 4.46 -0.81 0.06", "H -0.52 -5.04 0.13", "O 4.30 1.00 -2.33", "O 2.34 0.17 -4.38", "Hf 4.88 -4.79 -2.73", "Hf -3.30 4.07 -2.40", "O -1.96 -2.73 -2.31", "Hf -0.86 -4.57 -2.43"]}, "run_times": ["the ground state of a slab in VASP, in PBEsol and then r²SCAN and then HSE06, with its answer to a field (130 atoms): 5,676 s on 16 vCPUs (AMD EPYC).", "a core hole of a slab in VASP, in PBEsol and then r²SCAN and then HSE06, 8 runs (130 atoms): 1,528 to 3,186 s each on 16 vCPUs (AMD EPYC, Intel Xeon)."]}